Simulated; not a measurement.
{"material": "amorphous Ge₂₅Sb₁₄Ga₆Se₅₅", "nominal_atomic_percent": {"Ga": 6.0, "Ge": 25.0, "Sb": 14.0, "Se": 55.0}, "how_its_cells_were_made": "A learned potential (a NEP) cooled 6 melts of about 100 atoms (starting temperature 1200 K) at 0.7 K/ps, under 0.3 GPa, and another, PET-MAD, annealed them. VASP, in r²SCAN+rVV10 without spin, then relaxed each glass's atoms and volume at 0 K. The melts were cooled under a load, which was chosen to bring six trial glasses near their measured densities. So fast a quench leaves more disorder than a real glass has, and the composition may really crystallise or unmix.", "cell": "Number 6 of 6. One cell's values scatter about the glass's.", "atoms_in_the_cell": {"Ga": 6, "Ge": 25, "Sb": 14, "Se": 55}, "structure": {"method": "A learned potential's quench, last relaxed in r²SCAN+rVV10 by our DFT code.", "cubic_cell_side_angstrom": 14.14, "positions_angstrom": {"Ga": [[0.35, 3.48, 7.5], [8.53, 2.09, 14.05], [2.44, 7.7, 9.64], [5.3, 6.58, 10.42], [13.54, 12.92, 10.57], [3.88, 4.05, 9.08]], "Ge": [[14.1, 7.12, 6.88], [9.51, 7.96, 11.01], [7.07, 3.57, 10.74], [6.01, 4.42, 2.62], [1.2, 0.33, 1.16], [11.26, 12.22, 7.77], [7.52, 4.09, 8.2], [2.71, 5.02, 1.11], [12.67, 7.54, 12.74], [5.15, 10.75, 8.55], [13.01, 14.05, 1.99], [8.61, 3.4, 3.24], [11.77, 11.01, 2.95], [9.25, 11.42, 11.73], [1.54, 10.52, 11.89], [5.26, 0.97, 1.15], [3.01, 1.96, 1.34], [0.67, 6.43, 0.99], [6.07, 13.33, 13.63], [10.29, 13.87, 9.3], [6.04, 12.4, 3.45], [13.26, 0.25, 5.49], [12.64, 7.19, 2.44], [10.34, 8.33, 7.21], [2.69, 12.14, 10.33]], "Sb": [[10.51, 12.89, 13.58], [11.73, 5.1, 9.02], [8.03, 8.07, 13.23], [2.86, 13.87, 4.6], [8.61, 0.96, 5.94], [2.88, 11.4, 1.25], [12.28, 4.14, 0.01], [4.34, 7.86, 3.09], [7.75, 7.1, 4.57], [9.31, 5.43, 6.52], [5.75, 0.5, 8.32], [8.5, 9.54, 2.2], [2.85, 0.34, 7.52], [1.12, 9.61, 4.03]], "Se": [[8.28, 5.81, 2.38], [13.67, 11.55, 12.59], [13.37, 11.59, 8.53], [13.26, 8.88, 5.52], [2.58, 13.27, 13.66], [4.21, 11.64, 4.78], [5.55, 5.62, 8.18], [8.32, 13.82, 0.61], [13.38, 1.71, 3.69], [0.6, 8.75, 10.66], [2.75, 3.16, 7.13], [8.3, 12.93, 10.19], [13.61, 4.54, 2.2], [2.26, 7.3, 7.29], [10.21, 2.62, 1.53], [6.34, 3.03, 0.38], [13.48, 1.35, 14.07], [9.68, 1.73, 8.22], [10.38, 3.83, 4.84], [5.29, 6.27, 4.9], [10.56, 10.56, 0.75], [4.86, 2.31, 10.41], [11.77, 0.35, 11.02], [1.95, 7.08, 3.7], [8.1, 11.41, 4.01], [13.49, 1.29, 7.57], [8.93, 2.37, 11.72], [13.8, 9.88, 1.9], [14.01, 4.19, 9.74], [5.02, 12.46, 10.44], [4.8, 6.32, 1.0], [12.51, 7.6, 8.68], [6.9, 5.8, 11.97], [7.21, 13.06, 6.55], [11.15, 6.67, 0.53], [13.51, 5.05, 5.94], [5.6, 11.5, 1.21], [2.72, 11.35, 8.06], [10.93, 9.87, 11.03], [9.58, 10.59, 7.67], [3.03, 5.58, 10.78], [2.84, 9.5, 13.64], [6.42, 2.58, 6.58], [6.0, 0.64, 3.45], [1.51, 0.03, 10.56], [4.49, 8.84, 10.28], [2.83, 3.37, 13.55], [3.03, 3.64, 3.07], [10.51, 8.81, 3.65], [0.62, 12.54, 5.1], [8.55, 7.55, 8.88], [11.18, 13.19, 5.56], [0.1, 5.56, 12.84], [10.95, 6.01, 11.44], [7.2, 10.34, 12.33]]}}, "density": {"method": "The volume that VASP's r²SCAN+rVV10 gave after the learned potential's quench.", "known_error": "It was about 4% under the measured density in 32 chalcogenide glasses and films.", "g_per_cm3": 4.86}, "thermal_conductivity": {"method": "Calculated by the harmonic theory of Allen and Feldman, in r²SCAN+rVV10 without spin, by our plane-wave PAW DFT code. That relaxed the cell's atoms again at its volume, to 0.003 eV/Å, and found its force constants by perturbation theory, at 420 eV and Γ. They were interpolated to 4×4×4 wavevectors. The long-ranged forces of the Born charges are left out in this cell, and the levels there are smeared by 0.05 eV. A mode's diffusivity sums its couplings to the others by the heat flux, and we gave that sum's delta function a Gaussian's standard deviation of 0.38 meV, which is four spacings of the lower half of the modes. The modes have Bose–Einstein statistics, and the structure is frozen at every temperature. Anharmonicity, the long free paths of sound waves, any electrons' heat and a film's interfaces are left out.", "known_error": "It usually reads low, and it failed its check on changes. For about 35 chalcogenide glasses and films at room temperature, it gave a median of about 0.75 of the measured value, and 0.6 to 1.15 for eight in ten. Most bulk selenides read about 0.7, as did Ge₂Sb₂Te₅, the best-measured film, while one laboratory's films and two Te-rich glasses mostly read high. It followed the changes among bulk Ge–Ga–Se glasses, but among like tellurides it did worse than assuming none. Other temperatures are unchecked, and many such glasses soften or crystallise below 600 K.", "at_300_k_w_per_m_k": 0.168, "along_x_y_and_z_at_300_k_w_per_m_k": [0.185, 0.178, 0.14], "by_temperature_w_per_m_k": {"100 K": 0.152, "150 K": 0.161, "200 K": 0.165, "250 K": 0.167, "300 K": 0.168, "400 K": 0.169, "500 K": 0.17, "600 K": 0.17}, "notes_on_the_results": {"cautions": ["Its response to a field was very uneven, or off by over 10% by the program's estimate, so it was run again without the field."]}}, "run_times": ["r²SCAN+rVV10 relaxation, perturbation theory with a field and Allen–Feldman sums in our DFT code (100 atoms): 3,638 s on 16 vCPUs (AMD EPYC).", "r²SCAN+rVV10 relaxation, perturbation theory and Allen–Feldman sums in our DFT code (100 atoms): 3,463 s on 16 vCPUs (AMD EPYC)."]}